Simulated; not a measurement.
{"formula": "ScBr3", "space_group": "R-3", "property": "Seebeck coefficient against doping and temperature", "of": {"carriers": "electrons"}, "method": {"name": "Boltzmann equation at a constant relaxation time, on HSE06's bands with spin–orbit coupling, as our own script fitted them to its levels and r²SCAN's", "program": "The DFT code and BoltzTraP2 26.3.1", "known_error": "In our only tests with gaps over 1 eV in r²SCAN, on three oxides and TiCoSb, whose gaps reach 2.2 eV, it fell short of all 14 measured coefficients, typically by a third."}, "notes": ["BoltzTraP2 interpolated the bands from 163 k-points that symmetry leaves distinct, and misses further points near the edges by about 2 meV.", "Each mass is that of one parabolic band with as many electrons and the same conductivity or Seebeck coefficient.", "The values without an axis are for grains of all orientations side by side.", "While one sign of carrier conducts, the coefficient depends on how the relaxation time changes with energy, and not on its length. The second set of values has scattering in proportion to the density of states, which in doped crystals missed measurements by more, nearly always falling short, and sometimes had the wrong sign.", "Doping only moves the Fermi level in the static crystal's bands, which is crude at 10²¹ per cm³. Phonon drag and polarons are left out, and whether the crystal can be so doped or so heated isn't calculated.", "The remaining notes are on the crystal's structure and ground state.", "The gap of a halide in r²SCAN+rVV10 is typically 25 to 35% too narrow, by our tests."], "caution": "Some of these results are doubtful; see the notes after them.", "values": {"net_doping_per_cm3": [1e+18, 1e+19, 1e+20, 1e+21], "seebeck_coefficient_microvolt_per_K": {"300 K": [-761, -563, -365, -171], "600 K": [-812, -614, -415, -216], "900 K": [-833, -634, -436, -235]}, "seebeck_coefficient_with_scattering_by_density_of_states_microvolt_per_K": {"300 K": [-731, -533, -336, -155], "600 K": [-803, -605, -407, -211], "900 K": [-833, -635, -436, -238]}, "seebeck_coefficient_by_axis_microvolt_per_K": {"a": {"300 K": [-763, -564, -366, -172], "600 K": [-813, -615, -416, -217], "900 K": [-834, -635, -437, -236]}, "c": {"300 K": [-740, -542, -343, -143], "600 K": [-788, -589, -391, -191], "900 K": [-815, -616, -418, -218]}}, "conductivity_over_relaxation_time_1e18_per_ohm_m_s": {"300 K": [0.0091, 0.091, 0.9, 8.3], "600 K": [0.007, 0.07, 0.69, 6.6], "900 K": [0.0056, 0.056, 0.56, 5.3]}, "conductivity_over_relaxation_time_by_axis_1e18_per_ohm_m_s": {"a": {"300 K": [0.013, 0.13, 1.3, 12], "600 K": [0.0099, 0.099, 0.99, 9.4], "900 K": [0.008, 0.08, 0.8, 7.6]}, "c": {"300 K": [0.0016, 0.016, 0.16, 1.4], "600 K": [0.001, 0.01, 0.1, 0.92], "900 K": [0.00075, 0.0075, 0.075, 0.69]}}, "fermi_level_above_the_conduction_band_bottom_eV": {"300 K": [-0.17, -0.11, -0.05, 0.02], "600 K": [-0.4, -0.28, -0.16, -0.03], "900 K": [-0.63, -0.45, -0.27, -0.08]}, "conductivity_mass_in_electron_masses": {"300 K": [3.1, 3.1, 3.1, 3.4], "600 K": [4.0, 4.0, 4.1, 4.3], "900 K": [5.0, 5.0, 5.0, 5.3]}, "seebeck_mass_in_electron_masses": {"300 K": [8.0, 8.0, 7.9, 7.4], "600 K": [5.9, 5.9, 5.9, 5.5], "900 K": [4.6, 4.6, 4.6, 4.3]}, "highest_power_factor_over_relaxation_time_1e10_W_per_m_K2_s": {"300 K": 24, "600 K": 31, "900 K": 30}, "doping_at_that_power_factor_per_cm3": {"300 K": 9e+20, "600 K": 1e+21, "900 K": 1e+21}, "seebeck_coefficient_at_that_power_factor_microvolt_per_K": {"300 K": -177, "600 K": -216, "900 K": -235}, "gap_of_these_bands_eV": 4.0}, "structure": {"cell": {"a": 6.655, "c": 18.726}, "sites": [["Sc", "6c", 0, 0, 0.1664], ["Br", "18f", 0.0007, 0.3504, 0.4187]], "relaxed_in": "r²SCAN+rVV10", "starting_structure": "a calculated one from the Materials Cloud three-dimensional crystals database, as copied in the data set Massive Atomic Diversity"}, "ground_state": {"method": "r²SCAN+rVV10", "program": "dft", "energy_above_hull_meV_per_atom": 0, "magnetic_order": "none"}, "notes_on_the_results": {"notes": ["The bands are r²SCAN's, corrected by a fit to HSE06's own levels at 51 k-points. Near the edges the fit misses a point that is left out of it by about 2 meV, on average.", "The bands have a gap of 4.00 eV, against a gap of 3.13 eV in r²SCAN with spin–orbit coupling.", "Within 0.3 eV of their bottom, the conduction bands have minima at the zone-boundary point k = (0.5, 0, 0.5) (3 valleys) and at a point near k = (0.35, 0.35, 0.12) (2 valleys, 0.30 eV higher). Here k is in the reciprocal axes of the conventional cell. Valleys with a barrier of under 15 meV between them count as one.", "The highest power factor is sought among the dopings of 10¹⁷ to 10²¹ per cm³ that give the coefficient the carriers' own sign, and leave the Fermi level within 0.5 eV of the gap. At 600 and 900 K it is still rising at one of those limits."]}, "run_times": {"this_property": ["r²SCAN single point, 2 runs (8 atoms): 5 s (50 k-points) and 8 s (196 k-points) on 4 vCPUs (AMD EPYC).", "r²SCAN single point with band energies, 3 runs (8 atoms, 50 k-points): from 7 s (bands at 45 k-points) to 11 s (bands at 64 k-points) on 4 vCPUs (AMD EPYC), summing to 26 s.", "r²SCAN+SOC single point with band energies, 4 runs (8 atoms, 50 k-points): from 6 s (bands at 5 k-points) to 46 s (bands at 151 k-points) on 16 vCPUs (Intel Xeon), summing to 80 s.", "Gaussian-process model of a hybrid's correction to the bands, 3 runs: 1 to 2 s each on 4 vCPUs (AMD EPYC), summing to 4 s.", "HSE06+SOC single point with band energies, 2 runs (8 atoms, 25 k-points, light settings): 3.2 min (bands at 20 k-points) and 4.7 min (bands at 26 k-points) on 16 vCPUs (Intel Xeon).", "BoltzTraP2, band interpolation and Boltzmann transport (8 atoms, 12 bands, 163 irreducible k-points): 5 s on 4 vCPUs (AMD EPYC).", "BoltzTraP2, band interpolation and search for valleys (8 atoms, 12 bands, 163 irreducible k-points): 2 s on 4 vCPUs (AMD EPYC).", "Together these used 2.5 vCPU-hours."]}}